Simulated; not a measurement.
{"material": "Sn(100) on GaN(11−20) (wurtzite structure)", "family": "metal films on covalent crystals", "design": {"metal": "Sn(100)", "substrate": "GaN(11-20)"}, "interface": "Sn(100) on GaN(11−20) (wurtzite structure)", "metal_structure": "β-tin", "model": "A clean film on a clean face, at 0 K. It is strained to a common cell with at least six of its atoms to a layer, and never to a smaller one or a multiple of that, even where the two lattices match, so it usually meets the face at many different sites. The work of adhesion is the work to part them, or twice the metal's surface energy if that is less. The contact angle follows from it by the Young–Dupré equation.", "method": "r²SCAN+rVV10 with PAW at 450 eV, in the DFT code. The learned potential PET-MAD searched for the face's reconstruction and the film's placing, and DFT relaxed the lowest that it found, with the ceramic's lower half held and the film's outer layers rigid. There is no dipole correction. Each material's crystal and surface energy, and an insulator's band edges, were calculated once beforehand, and aren't among this design's timed runs.", "check_against_measurements": {"summary": "This method failed its check. The work of adhesion was compared with published wetting, mostly read at second hand. Nearly all is of liquid drops, whose works were divided by 0.78, the median ratio of the liquids' measured tensions to the calculated surface energies. On 27 pairs, changes were 0.65 J/m² off, where 0.45 was allowed and predicting none gives 0.61, and the values were 0.7 J/m² too high on average, perhaps because the measured faces were oxidised. Changes of metal on one crystal were 0.44 off, against 0.70, and changes of crystal 0.92, against 0.36. The angle was not scored, and the height and the barrier are unchecked. Only six of the listed crystals were compared, and no film of Sb, Bi or a compound.", "properties": {}}, "known_limit": "The work to part is the strained film's, while the metal's surface energy is the unstrained one. The contact angle, the cap on the work of adhesion and any interface energy therefore mix the two, and may be biased where the strain changes the film's area by over 5%, as it does in this cell. The size of that bias wasn't calculated.", "work_of_adhesion_J_per_m2": 1.07, "work_to_part_J_per_m2": 1.07, "work_to_part_before_sides_relax_J_per_m2": 1.56, "work_to_part_by_PET_MAD_J_per_m2": 0.81, "given_back_as_sides_relax_J_per_m2": {"film": 0.16, "ceramic": 0.33}, "contact_angle_degrees": 37, "metal_surface_energy_J_per_m2": 0.59, "ceramic_surface_energy_mean_of_both_faces_J_per_m2": 2.18, "first_layer_above_highest_ceramic_atom_angstrom": 2.34, "first_layer_to_nearest_ceramic_atom": {"Sn–Ga": {"least_angstrom": 2.71, "mean_angstrom": 2.92, "film_atoms": 10, "film_atoms_near_the_least": 8, "near_means_within_angstrom": 0.35}, "Sn–N": {"least_angstrom": 2.26, "mean_angstrom": 2.81, "film_atoms": 10, "film_atoms_near_the_least": 4, "near_means_within_angstrom": 0.35}}, "in_the_top_angstrom_of_a_cell_of_the_bare_face": "2 N and 2 Ga", "area_angstrom2": 85.4, "film_principal_strains": [-0.0163, -0.0623], "angle_as_laid_between_film_shortest_in_plane_bond_and_face_shortest_repeat_degrees": 74.2, "k_mesh": [5, 2, 1], "electron_barrier_with_HSE06_edges_eV": 1.06, "ceramic_HSE06_gap_on_its_mesh_eV": 3.25, "barrier_range_over_the_middle_atoms_eV": 0.19, "barrier_definition": "The bulk's HSE06 conduction edge, lined up on the electrostatic potential at the slab's middle atoms, less the slab's r²SCAN+rVV10 Fermi level. The range is the span of those atoms' line-ups. That span is between single sites of a thin, relaxed slab, and isn't the mean's error. In 173 test designs the innermost atoms alone moved the mean by at most about 0.25 eV.", "bulk_HSE06_and_r2SCAN_edges_seconds_on_16_CPUs": 12, "structure_relaxed_by_PET_MAD": {"cell_angstrom": [[-5.501, 0.0, 0.0], [0.0, -15.518, 0.0], [0.0, 0.0, 30.566]], "elements": ["Ga", "Ga", "Ga", "Ga", "Ga", "Ga", "N", "N", "N", "N", "N", "N", "Ga", "Ga", "Ga", "N", "N", "N", "Ga", "Ga", "Ga", "N", "N", "N", "Ga", "Ga", "Ga", "Ga", "Ga", "Ga", "N", "N", "N", "N", "N", "N", "Ga", "Ga", "Ga", "Ga", "Ga", "Ga", "N", "N", "N", "N", "N", "N", "Ga", "Ga", "Ga", "Ga", "Ga", "Ga", "N", "N", "N", "N", "N", "N", "Ga", "Ga", "Ga", "N", "N", "N", "Ga", "Ga", "Ga", "N", "N", "N", "Sn", "Sn", "Sn", "Sn", "Sn", "Sn", "Sn", "Sn", "Sn", "Sn", "Sn", "Sn", "Sn", "Sn", "Sn", "Sn", "Sn", "Sn", "Sn", "Sn", "Sn", "Sn", "Sn", "Sn", "Sn", "Sn", "Sn", "Sn", "Sn", "Sn", "Sn", "Sn", "Sn", "Sn", "Sn", "Sn", "Sn", "Sn", "Sn", "Sn"], "positions_angstrom": [[-3.49, -5.296, 5.707], [-3.49, -0.123, 5.707], [-3.49, -10.469, 5.707], [-2.012, -7.882, 5.707], [-2.012, -2.71, 5.707], [-2.012, -13.055, 5.707], [-3.68, -7.106, 5.5], [-3.68, -1.934, 5.5], [-3.68, -12.279, 5.5], [-1.822, -9.693, 5.5], [-1.822, -4.52, 5.5], [-1.822, -14.866, 5.5], [-4.595, -7.758, 7.051], [-4.595, -2.586, 7.051], [-4.595, -12.931, 7.051], [-4.59, -9.704, 7.08], [-4.59, -4.531, 7.08], [-4.59, -14.876, 7.08], [-0.906, -5.172, 7.051], [-0.906, -15.517, 7.051], [-0.906, -10.345, 7.051], [-0.912, -7.117, 7.08], [-0.912, -1.944, 7.08], [-0.912, -12.29, 7.08], [-3.668, -5.181, 8.689], [-3.668, -0.008, 8.689], [-3.668, -10.354, 8.689], [-1.834, -7.767, 8.689], [-1.834, -2.595, 8.689], [-1.834, -12.94, 8.689], [-3.668, -7.13, 8.689], [-3.668, -1.957, 8.689], [-3.668, -12.303, 8.689], [-1.834, -9.716, 8.689], [-1.834, -4.544, 8.689], [-1.834, -14.889, 8.689], [-0.909, -5.188, 10.248], [-0.915, -0.003, 10.279], [-0.921, -10.35, 10.267], [-4.586, -7.762, 10.279], [-4.58, -2.591, 10.267], [-4.592, -12.948, 10.247], [-0.927, -7.135, 10.303], [-0.909, -1.951, 10.266], [-0.925, -12.307, 10.295], [-4.592, -9.71, 10.267], [-4.576, -4.548, 10.296], [-4.575, -14.894, 10.302], [-3.654, -5.201, 11.882], [-3.662, -15.504, 11.924], [-3.672, -10.346, 11.838], [-1.84, -7.745, 11.924], [-1.828, -2.587, 11.837], [-1.848, -12.962, 11.879], [-3.681, -7.145, 11.929], [-3.648, -1.934, 11.872], [-3.659, -12.29, 11.837], [-1.853, -9.692, 11.872], [-1.842, -4.531, 11.84], [-1.822, -14.904, 11.927], [-4.625, -7.827, 13.487], [-4.548, -2.584, 13.422], [-4.641, -12.905, 13.345], [-4.611, -9.764, 13.405], [-4.546, -4.525, 13.457], [-4.604, -14.817, 13.483], [-0.86, -5.145, 13.347], [-0.881, -0.066, 13.487], [-0.95, -10.345, 13.418], [-0.899, -7.059, 13.485], [-0.888, -2.001, 13.399], [-0.956, -12.284, 13.452], [-4.156, -1.936, 16.122], [-4.048, -4.957, 15.59], [-4.032, -7.961, 16.206], [-4.05, -10.838, 15.309], [-4.17, -14.438, 15.749], [-1.457, -3.059, 15.305], [-1.325, -6.651, 15.758], [-1.356, -9.675, 16.114], [-1.444, -12.701, 15.59], [-1.459, -15.695, 16.218], [-1.384, -0.497, 19.128], [-1.374, -3.608, 19.11], [-1.356, -6.695, 19.182], [-1.374, -9.835, 19.04], [-1.385, -12.909, 19.207], [-4.135, -1.78, 19.065], [-4.121, -4.869, 19.205], [-4.11, -7.944, 19.111], [-4.128, -11.078, 19.155], [-4.139, -14.161, 19.126], [-4.126, -2.292, 22.133], [-4.126, -5.396, 22.133], [-4.126, -8.499, 22.133], [-4.126, -11.603, 22.133], [-4.126, -14.707, 22.133], [-1.376, -3.068, 22.133], [-1.376, -6.172, 22.133], [-1.376, -9.275, 22.133], [-1.376, -12.379, 22.133], [-1.376, -15.483, 22.133], [-1.376, -0.74, 25.066], [-1.376, -3.844, 25.066], [-1.376, -6.948, 25.066], [-1.376, -10.051, 25.066], [-1.376, -13.155, 25.066], [-4.126, -1.516, 25.066], [-4.126, -4.62, 25.066], [-4.126, -7.724, 25.066], [-4.126, -10.827, 25.066], [-4.126, -13.931, 25.066]]}, "structure_relaxed_by_DFT": {"cell_angstrom": [[-5.501, 0.0, 0.0], [0.0, -15.518, 0.0], [0.0, 0.0, 30.566]], "elements": ["Ga", "Ga", "Ga", "Ga", "Ga", "Ga", "N", "N", "N", "N", "N", "N", "Ga", "Ga", "Ga", "N", "N", "N", "Ga", "Ga", "Ga", "N", "N", "N", "Ga", "Ga", "Ga", "Ga", "Ga", "Ga", "N", "N", "N", "N", "N", "N", "Ga", "Ga", "Ga", "Ga", "Ga", "Ga", "N", "N", "N", "N", "N", "N", "Ga", "Ga", "Ga", "Ga", "Ga", "Ga", "N", "N", "N", "N", "N", "N", "Ga", "Ga", "Ga", "N", "N", "N", "Ga", "Ga", "Ga", "N", "N", "N", "Sn", "Sn", "Sn", "Sn", "Sn", "Sn", "Sn", "Sn", "Sn", "Sn", "Sn", "Sn", "Sn", "Sn", "Sn", "Sn", "Sn", "Sn", "Sn", "Sn", "Sn", "Sn", "Sn", "Sn", "Sn", "Sn", "Sn", "Sn", "Sn", "Sn", "Sn", "Sn", "Sn", "Sn", "Sn", "Sn", "Sn", "Sn", "Sn", "Sn"], "positions_angstrom": [[-3.49, -5.296, 5.707], [-3.49, -0.123, 5.707], [-3.49, -10.469, 5.707], [-2.012, -7.882, 5.707], [-2.012, -2.71, 5.707], [-2.012, -13.055, 5.707], [-3.68, -7.106, 5.5], [-3.68, -1.934, 5.5], [-3.68, -12.279, 5.5], [-1.822, -9.693, 5.5], [-1.822, -4.52, 5.5], [-1.822, -14.866, 5.5], [-4.595, -7.758, 7.051], [-4.595, -2.586, 7.051], [-4.595, -12.931, 7.051], [-4.59, -9.704, 7.08], [-4.59, -4.531, 7.08], [-4.59, -14.876, 7.08], [-0.906, -5.172, 7.051], [-0.906, -15.517, 7.051], [-0.906, -10.345, 7.051], [-0.912, -7.117, 7.08], [-0.912, -1.944, 7.08], [-0.912, -12.29, 7.08], [-3.668, -5.181, 8.689], [-3.668, -0.008, 8.689], [-3.668, -10.354, 8.689], [-1.834, -7.767, 8.689], [-1.834, -2.595, 8.689], [-1.834, -12.94, 8.689], [-3.668, -7.13, 8.689], [-3.668, -1.957, 8.689], [-3.668, -12.303, 8.689], [-1.834, -9.716, 8.689], [-1.834, -4.544, 8.689], [-1.834, -14.889, 8.689], [-0.905, -5.196, 10.251], [-0.914, 0.001, 10.276], [-0.922, -10.347, 10.277], [-4.588, -7.77, 10.278], [-4.58, -2.592, 10.269], [-4.598, -12.941, 10.256], [-0.923, -7.134, 10.275], [-0.903, -1.945, 10.244], [-0.932, -12.305, 10.291], [-4.592, -9.713, 10.25], [-4.575, -4.544, 10.291], [-4.578, -14.888, 10.286], [-3.645, -5.21, 11.888], [-3.658, -15.5, 11.91], [-3.676, -10.338, 11.858], [-1.84, -7.751, 11.913], [-1.823, -2.592, 11.819], [-1.864, -12.94, 11.9], [-3.675, -7.142, 11.894], [-3.638, -1.929, 11.847], [-3.676, -12.285, 11.837], [-1.855, -9.695, 11.854], [-1.836, -4.528, 11.828], [-1.828, -14.886, 11.89], [-4.663, -7.854, 13.424], [-4.53, -2.593, 13.407], [-4.678, -12.875, 13.348], [-4.61, -9.765, 13.392], [-4.522, -4.539, 13.475], [-4.605, -14.796, 13.452], [-0.839, -5.173, 13.331], [-0.888, -0.065, 13.438], [-0.925, -10.314, 13.425], [-0.905, -7.053, 13.433], [-0.861, -1.99, 13.343], [-0.989, -12.262, 13.477], [-4.137, -2.107, 16.067], [-4.097, -5.103, 15.623], [-4.112, -8.16, 16.083], [-4.098, -11.222, 15.691], [-4.191, -14.643, 15.694], [-1.438, -2.956, 15.306], [-1.362, -6.28, 16.001], [-1.421, -9.329, 15.931], [-1.388, -12.462, 15.707], [-1.481, -15.487, 16.082], [-1.404, -0.507, 18.929], [-1.4, -3.64, 18.667], [-1.386, -6.682, 19.022], [-1.393, -9.831, 18.822], [-1.398, -12.902, 18.997], [-4.151, -1.608, 18.93], [-4.152, -4.729, 19.013], [-4.134, -7.79, 18.927], [-4.141, -11.004, 18.811], [-4.153, -14.029, 18.908], [-4.147, -2.222, 21.915], [-4.147, -5.326, 21.915], [-4.147, -8.429, 21.915], [-4.147, -11.533, 21.915], [-4.147, -14.636, 21.915], [-1.397, -2.998, 21.915], [-1.397, -6.102, 21.915], [-1.397, -9.205, 21.915], [-1.397, -12.309, 21.915], [-1.397, -15.412, 21.915], [-1.397, -0.67, 24.848], [-1.397, -3.774, 24.848], [-1.397, -6.877, 24.848], [-1.397, -9.981, 24.848], [-1.397, -13.085, 24.848], [-4.147, -1.446, 24.848], [-4.147, -4.55, 24.848], [-4.147, -7.653, 24.848], [-4.147, -10.757, 24.848], [-4.147, -13.861, 24.848]]}, "run_times": ["search of a film's placings with PET-MAD (112 atoms): 74 s on 16 vCPUs (AMD EPYC).", "r²SCAN+rVV10 relaxation of a slab, 5 runs (40 to 112 atoms): 51 to 898 s each on 16 vCPUs (AMD EPYC, Intel Xeon).", "r²SCAN+rVV10 levels of a slab (112 atoms): 216 s on 16 vCPUs (Intel Xeon)."]}